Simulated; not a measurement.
{"formula": "SrHfSb2", "space_group": "R-3m", "property": "surface energy and work function", "of": {"face": "(1 0 -1 1)", "termination": "half a plane of Sr, with Sb at 0.87 Å beneath it as cut"}, "method": {"name": "r²SCAN+rVV10 on a slab", "program": "dft", "known_error": "In our r²SCAN tests, work functions were 0.2 eV too low on average and up to 0.7 (37 faces of 16 crystals), and five elements' mean surface energies within 21% of measurement; compounds' are untested."}, "notes": ["The surface stress is rough: in our test on one face of a metal, it went from 0.8 to 1.9 N/m with the mesh and the thickness.", "The cut leaves half of one plane on each side, and a face that ends in a whole plane can have very different values.", "The cut breaks 9.2 Sr–Sb (3.28 Å) and 6.2 Hf–Sb (2.94 Å) bonds per nm², for the two new faces together.", "The slab is bare and stoichiometric. A learned potential (PET-OMat) chose its cut and starting positions, from which r²SCAN+rVV10 relaxed it. A reconstruction may have been missed, and no other thickness was tried.", "The values leave out spin–orbit coupling."], "caution": "Some of these results are doubtful; see the notes after them.", "values": {"surface_energy_J_per_m2": 0.94, "work_function_eV": 3.17, "tensile_surface_stress_averaged_over_directions_N_per_m": 0.6, "outer_atoms_move_out_from_slab_middle_A": {"Sr": -0.05}}, "structure": {"cell": {"a": 4.268, "c": 22.553}, "sites": [["Sr", "3a", 0, 0, 0], ["Hf", "3b", 0, 0, 0.5], ["Sb", "6c", 0, 0, 0.2375]], "relaxed_in": "r²SCAN+rVV10", "starting_structure": "a calculated one from the Alexandria database", "slab": {"atoms": 32, "thickness_A": 14.6, "surface_cell": {"a": 7.91, "b": 8.54, "gamma": 74.4}}}, "ground_state": {"method": "r²SCAN+rVV10", "program": "dft", "energy_above_hull_meV_per_atom": 0, "magnetic_order": "none"}, "notes_on_the_results": {"notes": ["Those differ slightly, which adds to the error of any difference between the runs, and can by itself fail a check.", "Another cut of this face gives 1.05 J/m², as the mean of its two sides."]}, "run_times": {"this_property": ["The learned potential PET-OMat, first guess at the structure, which DFT may not use (4 atoms): 7 s on 4 vCPUs (Intel Xeon).", "The learned potential PET-OMat, screening and relaxations of candidate slabs, 3 runs (at most 112 atoms): from 18 s (1 face) to 4.0 min (13 faces) on 16 vCPUs, summing to 4.9 min.", "r²SCAN+rVV10 relaxation in a fixed cell, 4 runs (cell with vacuum): from 33 s (20 atoms, 45 k-points, 4 steps) to 3.5 min (32 atoms, 25 k-points, 7 steps) on 16 vCPUs, summing to 6.8 min.", "r²SCAN+rVV10 single point, 2 runs: 69 s (4 atoms, 1,911 k-points) and 3.2 min (20 atoms, 91 k-points, cell with vacuum) on 4 vCPUs (Intel Xeon).", "r²SCAN+rVV10 single point, 4 runs: from 18 s (8 atoms, 882 k-points) to 2.7 min (32 atoms, 49 k-points, cell with vacuum) on 16 vCPUs, summing to 6.3 min.", "r²SCAN+rVV10 single point (16 atoms, 104 k-points, cell with vacuum): 1.9 min on 16 vCPUs (Intel Xeon).", "Together these used 5.6 vCPU-hours.", "These runs were for 4 cuts of its faces together."]}}